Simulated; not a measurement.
{"formula": "Ba3Bi2(PO4)4", "space_group": "C2/c", "property": "large polarons", "method": {"name": "r²SCAN, by Fröhlich's model and Feynman's solution of it, from the band masses, the Born charges and the vibrations at Γ", "program": "dft", "known_error": "In our tests on six simple semiconductors and halides, the electrons' coupling lay within 20% of the value that follows from measurements in five (listed by Devreese, arXiv:cond-mat/0004497) and was half of it in CuCl (whose measured phonon we took from memory), and holes, edges of d or f bands and compounds of Pb, Bi or Po weren't tested."}, "notes": ["Spin–orbit coupling is left out. Where an edge is made of the levels of Bi, other than s levels, it can change that carrier's mass severalfold, and the other values change with the mass.", "Masses are in electron masses, at the polar phonons' energy from each band edge, and α is the Fröhlich coupling. The model leaves out short-range forces, which can trap a carrier whatever its α.", "Here k is in the reciprocal vectors of the cell that is given.", "The remaining notes are on the crystal's structure and ground state.", "With spin–orbit coupling a gap in r²SCAN is usually too narrow, so it needn't be nearer the real one than the gap without."], "caution": "The crystal's structure or ground state is in some doubt; see the notes after the results.", "values": {"electron_frohlich_coupling": 12.7, "electron_polaron_binding_meV": null, "electron_polaron_mass_m_e": null, "hole_frohlich_coupling": null, "hole_polaron_binding_meV": null, "hole_polaron_mass_m_e": null, "mean_longitudinal_polar_phonon_meV": 41}, "structure": {"cell": {"a": 20.474, "b": 8.804, "c": 8.739, "beta": 109.99}, "sites": [["Ba", "4e", 0, 0.0548, 0.25], ["Ba", "8f", 0.2166, 0.0622, 0.7744], ["Bi", "8f", 0.0812, 0.4418, 0.6843], ["P", "8f", 0.1112, 0.2127, 0.9876], ["P", "8f", 0.1447, 0.3061, 0.4508], ["O", "8f", 0.0651, 0.319, 0.4031], ["O", "8f", 0.0737, 0.0889, 0.0467], ["O", "8f", 0.0795, 0.3736, -0.0034], ["O", "8f", 0.0949, 0.1934, 0.7987], ["O", "8f", 0.1695, 0.4263, 0.3517], ["O", "8f", 0.1733, 0.358, 0.6347], ["O", "8f", 0.1708, 0.1485, 0.4386], ["O", "8f", 0.1896, 0.2079, 0.0731]], "relaxed_in": "r²SCAN", "starting_structure": "a measured one from the Crystallography Open Database"}, "ground_state": {"method": "r²SCAN", "program": "dft", "energy_above_hull_meV_per_atom": 0, "magnetic_order": "none"}, "notes_on_the_results": {"notes": ["ε∞ is 3.24 and ε₀ is 15.7, and 1/ε∞ − 1/ε₀, as a mean over directions, is 0.239. The longitudinal polar modes that screen most lie between 18 and 131 meV. One mean stands for them only roughly.", "Electrons, at the zone-boundary point k = (1, 0, 0): the conductivity mass is 5.5, and α uses ⟨√m⟩² = 7.4. Summed over the polar modes, α is 12.71, and with a mean phonon of 40 meV the length √(ħ/2mω) is 3.6 Å. The polaron is bound by 800 meV, and its mass is 5400. With the band's anisotropy, the coupling adds to the polaron's mass, to first order, as α = 19.63 would in a round band. By direction and band, the masses run from about 2.2 to 110 or more, so one mass stands for them only roughly. The polaron's binding and mass count as no value, since so strongly coupled a carrier may well trap itself and hop, which a large polaron's model doesn't describe.", "Holes, at Γ: by our interpolation, one of their bands is flat, or curves the other way, in some direction, so no mass is given, and the model isn't applied.", "Each band within 0.12 eV of an edge is calculated out to 0.4 Å⁻¹ from it, and interpolated smoothly between the calculated directions. The conductivity mass is from the carriers' mean squared speed in those bands, by Boltzmann's weights. Their kT is set to two fifths of the phonons' energy, so that a parabolic band's current would be carried at that energy.", "For the coupling and the range of masses, a band is taken as a parabola in each direction, which understates α and the polaron's mass where it flattens further out. Where it doesn't reach the phonons' energy, the parabola is fitted where it comes nearest to that, and is rough. In the coupling, a split-off band counts by its Boltzmann factor at 300 K, or is left out if it's over 0.04 eV away and flat in some direction. A polaron's mass is the conductivity mass times the factor that Feynman's whole solution gives for the ellipsoid that best fits its band.", "The remaining notes are on the crystal's structure and ground state.", "The ground state's band edges weren't searched for again with spin–orbit coupling, so its gap with that may be too wide.", "Without spin–orbit coupling, a wide gap in r²SCAN of an oxide of Bi is typically within about 10% of the measured edge of absorption."]}, "run_times": {"this_property": ["r²SCAN DFPT Γ-point phonons, permittivity and Born charges with their ground state (50 atoms, 16 k-points, further k-points of its own for the field's response): 2.1 min on 16 vCPUs (AMD EPYC).", "r²SCAN single point with band energies, 4 runs (50 atoms, 16 k-points): from 11 s (bands at 11 k-points) to 89 s (bands at 105 k-points) on 16 vCPUs (Intel Xeon), summing to 2.6 min.", "Together these used 77 vCPU-minutes."]}}